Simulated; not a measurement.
{"formula": "CsBiSnCl6", "space_group": "P312", "property": "spin–orbit splittings at the band edges", "method": {"name": "r²SCAN with spin–orbit coupling", "program": "dft", "known_error": "In our tests on 11 semiconductors with no atom heavier than tellurium, r²SCAN's split-off energies were typically 5% under the measured ones (in Carrier and Wei, arXiv:cond-mat/0403409), while its gaps are usually too narrow, and its spin splittings have had only one test against measurement (Sakano et al., arXiv:1205.3005)."}, "notes": ["The bands, and so the gap, were made self-consistent with spin–orbit coupling, with no atom moved.", "Coordinates of k are in the reciprocal axes of the conventional cell.", "The remaining notes are on the crystal's structure and ground state.", "Without spin–orbit coupling, the gap in r²SCAN+rVV10 of a compound of Pb, Bi or Po can be far wider than the real one, as it is in PbTe and Bi₂Te₃.", "With spin–orbit coupling a gap in r²SCAN+rVV10 is usually too narrow, so it needn't be nearer the real one than the gap without."], "values": {"r²SCAN_gap_without_the_coupling_eV": 3.23, "r²SCAN_gap_with_the_coupling_eV": 2.4, "valence_top_at": "near k = (0.67, −0.33, 0.33)", "conduction_bottom_at": "near k = (0.04, 0.04, 0.5)", "valence_spin_splitting_meV": 7, "conduction_spin_splitting_meV": 43, "conduction_spin_splitting_coefficient_α_eV_Å": 0.3}, "structure": {"cell": {"a": 7.275, "c": 7.255}, "sites": [["Cs", "1a", 0, 0, 0], ["Bi", "1d", "1/3", "2/3", 0.5], ["Sn", "1f", "2/3", "1/3", 0.5], ["Cl", "6l", 0.0126, 0.3872, 0.2784]], "relaxed_in": "r²SCAN+rVV10", "starting_structure": "a calculated one from the Alexandria database"}, "ground_state": {"method": "r²SCAN+rVV10", "program": "dft", "energy_above_hull_meV_per_atom": 68, "magnetic_order": "none"}, "notes_on_the_results": {"notes": ["Without the coupling, the conduction edge at A has three levels within 650 meV. With it, the second pair of levels there lies 1.37 eV higher than the first, and the third 2.00 eV higher. The closest fit to one threefold level has a split-off energy of 1.60 eV. That doesn't count as a value, since levels so far apart may be unrelated, and fit by chance.", "Without the coupling, the valence edge isn't a threefold level that lies clear of the other bands, so it gets no split-off energy.", "Spins at the valence edge: the band's two branches lie 7.2 meV apart. The edge is a valley away from the k-points at which time reversal makes them meet, so it has no linear coefficient.", "Spins at the conduction edge: the band's two branches lie 43 meV apart. The edge lies 0.072 Å⁻¹ from A, where time reversal makes them meet, and 8.6 meV lower than the band there. Near A they part by 2αk, with a linear coefficient α of 0.30 eV Å across [0 0 1] and 0.12 along it. The spins point towards the point or away from it, in a radial pattern. Their component along any one axis makes up at most 50% of their squared length, with each direction of k weighted by its splitting squared. But the spin–orbit field that splits the branches keeps less to one axis than the spins do, since they follow it more fully along some axes than along others. The field's share, which is the largest α² over the sum of α² along α's three principal axes, is 46%, and counts as the overall share. Rashba's pattern makes up 0% of the spins' squared length, with the same weights."]}, "run_times": {"this_property": ["r²SCAN single point, 2 runs (9 atoms): 12 s (4×4×4 k-mesh) and 15 s (5×5×5 k-mesh) on 4 vCPUs (Intel Xeon).", "r²SCAN single point with band energies, 2 runs (9 atoms, 4×4×4 k-mesh): 8 s (bands at 10 k-points) and 12 s (bands at 35 k-points) on 4 vCPUs (AMD EPYC).", "r²SCAN+SOC single point with band energies (9 atoms, 4×4×4 k-mesh, with a search for the band edges over many further k-points): 17 s on 16 vCPUs (AMD EPYC).", "Together these used 7.7 vCPU-minutes."]}}